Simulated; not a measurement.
{"formula": "HgGa4As4Se", "space_group": "R3m", "property": "point defect", "of": {"defect": "Tm on Hg's site"}, "method": {"name": "HSE06 supercell at one k-point, with the atoms held where r²SCAN+rVV10 left them after a search in PBEsol, and corrected for its size, with the 4f electrons of Tm held in the core, as many as Tm³⁺ has", "program": "VASP 6.6.1, with our DFT code for the band gap and the permittivities, and pydefect 0.10.1 for the correction", "known_error": "This sort of defect wasn't checked systematically, but donors' levels deeper than 0.1 eV were 0.3 eV from measured ones on average, and anion vacancies' 0.5 eV; any level at which the 4f shell of Tm gains or loses an electron is missing, and so is any charge that needs one."}, "notes": ["Charges from +1 to −1 were calculated, in a supercell of 70 atoms whose images lie 10.7 Å apart. There, at one mean-value k-point, away from Γ, VASP relaxed ten defect structures with PBEsol, and then, with r²SCAN+rVV10, the best at each charge that the defect held. A relaxation stops, often at its first step in the second functional, once it is predicted to gain under 4 meV more in the first or 8 meV in the second, and that gain is counted. One that runs out of steps may have up to 50 meV left. The size correction (after Kumagai and Oba) uses a static permittivity of 14.7 to 15.8 by axis.", "Only the nearest neighbours are listed, so longer bonds may be left out.", "A shallow level's depth isn't the hybrid's own, since the model takes its mass and permittivity from the study in r²SCAN.", "The remaining notes are on the crystal's structure and ground state.", "Without spin–orbit coupling, a narrow gap in r²SCAN+rVV10 of a compound of Sb, Te, Hg or Tl can be too wide as well as too narrow.", "With spin–orbit coupling a gap in r²SCAN+rVV10 is usually too narrow, so it needn't be nearer the real one than the gap without."], "caution": "Some of these results are doubtful; see the notes after them.", "structure": {"cell": {"a": 4.026, "c": 50.365}, "sites": [["Hg", "3a", 0, 0, 0], ["Ga", "3a", 0, 0, 0.1949], ["Ga", "3a", 0, 0, 0.3992], ["Ga", "3a", 0, 0, 0.5925], ["Ga", "3a", 0, 0, 0.7971], ["As", "3a", 0, 0, 0.0503], ["As", "3a", 0, 0, 0.2436], ["As", "3a", 0, 0, 0.4479], ["As", "3a", 0, 0, 0.8457], ["Se", "3a", 0, 0, 0.6402]], "relaxed_in": "r²SCAN+rVV10", "starting_structure": "a calculated one, made by putting other elements into a structure from the Materials Project or the Crystallography Open Database and relaxing it with the learned potential PET-OMat"}, "values": {"host_band_gap_eV": 0.98, "stable_charges": [1, 0], "transition_levels": [{"charges": "+1/0", "above_valence_band_eV": 0.98, "below_conduction_band_eV": 0.0, "kind": "shallow donor"}]}, "ground_state": {"method": "r²SCAN+rVV10", "program": "our DFT code", "energy_above_hull_meV_per_atom": 17, "magnetic_order": "none"}, "notes_on_the_results": {"notes": ["VASP then ran HSE06 on two of the defect's structures and on the perfect cell, with the atoms held. Those are the states that were stable in r²SCAN or might become so, and the hybrid hasn't tested any other charge. The valence-band top is the perfect cell's highest level, moved by r²SCAN's step from its k-point to the true top, and the gap of 1.0 eV is HSE06's by our DFT code. These values leave out spin–orbit coupling, which narrows the ground state's gap by 0.11 eV.", "As the Fermi level rises through the gap, the defect's charge goes from +1 to 0. (+1/0) is shallow: no deeper state of its electron was found, and a hydrogen-like model with a calculated band mass of 0.067 free-electron masses binds it by under 0.01 eV. No negative state was found to be stable in the gap.", "Counting from the valence-band top, the study from r²SCAN+rVV10's energies, in the same gap, has (+1/0) shallow, under 0.01 eV from the conduction-band bottom by a hydrogen-like model.", "At a charge of +1, it has 3 Se at 2.62 Å and 1 As at 2.79 Å, where Hg had 1 As at 2.53 Å and 3 Se at 2.68 Å, and lies 0.3 Å off the site.", "In HSE06 some of the charge is in a band at a charge of 0, so that state is left out.", "The 4f electrons of Tm are held in the core, so any band edge, level or trapping that they would bring is left out. At a charge of −1 the extra electrons spread widely from each of the search's usual starting structures that settled in PBEsol, whose conduction band lies too low. So four distorted starting structures were relaxed again at a k-point where that band lies 0.50 eV higher. None gave a settled structure with those electrons localised in the gap. A DX centre isn't ruled out.", "These further numbers aren't settled. A state at a charge of 0 isn't counted, since some of the charge is in a band. If it is counted, then by HSE06's own states, at +1 and 0, (+1/0) lies 0.69 eV inside the conduction band. The energy of so spread an electron depends on the cell. At its one k-point, the perfect crystal's lowest empty level lies 0.88 eV above the conduction-band bottom, and the electron gains up to 0.08 eV by exchange with itself."]}, "run_times": {"this_property": ["Our DFT code, r²SCAN single point, 2 runs (10 atoms): 11 s (49 k-points) and 15 s (196 k-points) on 4 vCPUs (AMD EPYC).", "Our DFT code, r²SCAN single point with band energies (10 atoms, 121 k-points, bands at 88 k-points): 20 s on 16 vCPUs (AMD EPYC).", "Our DFT code, r²SCAN single point with band energies (10 atoms, 121 k-points, bands at 3 k-points): 15 s on 4 vCPUs (AMD EPYC).", "Our DFT code, HSE06 single point (10 atoms, 100 k-points): 1.9 min on 16 vCPUs (AMD EPYC).", "Our DFT code, r²SCAN single point with band energies (10 atoms, 100 k-points, bands at 4 k-points): 12 s on 4 vCPUs (AMD EPYC).", "Our DFT code, r²SCAN DFPT Γ-point phonons, permittivity and Born charges with their ground state (10 atoms, 196 k-points, further k-points of its own for the field's response): 3.1 min on 16 vCPUs (AMD EPYC).", "pydefect, finite-size charge corrections, 10 runs: 2 to 3 s each on 4 vCPUs (AMD EPYC), summing to 22 s.", "Its runs, timed or not, include those on the perfect crystal, and the semilocal search for the defect's structures."]}}